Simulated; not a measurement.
{"formula": "Zr2MnAl3", "space_group": "P6_3/mmc", "property": "magnetic ground state among collinear orders", "method": {"name": "r²SCAN", "program": "our DFT code", "known_error": "On metals of V to Ni other than oxides and halides in our tests, it told rightly whether a magnet has a net moment or is an antiferromagnet in 82 of 96, made strong magnets' net moments 14% too large on average, and gave moments to 13 of 22 that have no magnetic order. Its competing phases and elements may have used any of our builds. Put on one zero, their energies agreed within 0.13 meV per atom in nine of ten, but about one magnetic run in fifty ended in another state."}, "notes": ["The moments are spins alone, and a site's is that within a sphere whose radius is about 0.4 of its atom's shortest bond.", "Plain r²SCAN's moments in the antiferromagnetic metals that we tested were about right where the measured ones are large, but 1 to 2 μB too high where those are about 2 μB or less. Plain r²SCAN also gives moments, small or large, to many metals that have no magnetic order."], "caution": "Some of these results are doubtful; see the notes after them.", "structure": {"cell": {"a": 5.32, "c": 8.573}, "sites": [["Zr", "4f", "1/3", "2/3", 0.0606], ["Mn", "2a", 0, 0, 0], ["Al", "6h", 0.8313, 0.6626, 0.25]], "relaxed_in": "r²SCAN", "starting_structure": "a calculated one from the Open Quantum Materials Database"}, "values": {"magnetic_order": "antiferromagnetic", "kind_of_order_is_decided_in_this_method": true, "net_moment_μB_per_formula_unit": 0.0, "site_moments_μB": {"Zr": [0.2, -0.2], "Mn": [3.49, -3.49]}, "list_of_orders": [{"order": "the ground state's order (spins opposed in all of the Mn–Mn pairs at 4.26 Å and 2/3 at 5.35 Å)", "energy_meV_per_magnetic_atom": -80}, {"order": "spins opposed in none of the Mn–Mn pairs at 4.26 Å and 2/3 at 5.35 Å", "energy_meV_per_magnetic_atom": -52}, {"order": "spins opposed in half of the Mn–Mn pairs at 4.26 Å and 2/3 at 5.35 Å", "energy_meV_per_magnetic_atom": -39}, {"order": "spins opposed in half of the Mn–Mn pairs at 4.26 Å and none at 5.35 Å", "energy_meV_per_magnetic_atom": -21}, {"order": "parallel spins", "energy_meV_per_magnetic_atom": 0}]}, "ground_state": {"method": "r²SCAN", "program": "our DFT code", "energy_above_hull_meV_per_atom": 0}, "repeats": [{"of": "relaxation and ground state", "report": ["VASP relaxed Zr₂MnAl₃ again in r²SCAN, from our DFT code's structure but with its own starting spins, with VASP's own PAW files and energies of the elements. Our DFT code's values are in brackets.", "It has space group P6_3/mmc, with a = 5.320 Å (5.320 Å), c = 8.574 Å (8.573 Å), and no atom shifted by more than 0.001 Å within the cell.", "Formation energy: −0.545 eV per atom (−0.544).", "Volume: 17.51 Å³ per atom (17.51).", "Gap: 0.00 eV (0.00).", "Net moment: 0.00 μB per formula unit (0.00).", "Largest site moment: 3.50 μB (3.49).", "Magnetism: antiferromagnetic, with no net moment. Spins are opposed in all of the Mn–Mn pairs at 4.29 Å and in 2/3 at 5.32 Å. The spins form alternating (102) layers, 3.1 Å apart. The moments within atomic spheres, whose radii are about 0.4 of each atom's shortest bond and so grow with it, are Zr ±0.20, Mn ±3.50 μB.", "This is the lowest state found from six collinear starts. On the structure relaxed from parallel spins, rougher runs with fewer k-points give the states these energies in meV per Mn, by the share of Mn–Mn pairs that are opposed: this order (all at 4.26 Å and 2/3 at 5.35 Å), −76; none at 4.26 Å and 2/3 at 5.35 Å, −49; half at 4.26 Å and 2/3 at 5.35 Å, −36; half at 4.26 Å and none at 5.35 Å, −19.7; parallel, 0. With each relaxed and with the full k-points, this state lies 94 meV per Mn below parallel spins. The list leaves out further states, from +5.5 up.", "By our own fit to the orders' energies, the couplings compete. So a non-collinear order, which this search leaves out, is likely to be lower.", "This order shifts atoms by up to 0.03 Å, which is averaged out in the structure above."], "run_times": {"this_calculation": ["VASP, r²SCAN single point, 6 runs (12 atoms, spin-polarised, light settings): from 3.5 min (48 k-points) to 8.5 min (240 k-points) on 4 vCPUs (AMD EPYC), summing to 42 min.", "VASP, r²SCAN single point, 7 runs (spin-polarised): from 5.3 min (12 atoms, 320 k-points) to 33 min (24 atoms, 128 k-points) on 16 vCPUs, summing to 1.8 h.", "The learned potential PET-OMat, finite-difference Hessian to precondition DFT's relaxation, 3 runs: from 9 s (12 atoms) to 10 s (24 atoms) on 4 vCPUs (Intel Xeon), summing to 28 s.", "VASP, r²SCAN relaxation, 3 runs (spin-polarised): from 9.0 min (12 atoms, 144 k-points, 3 steps) to 36 min (24 atoms, 54 k-points, 4 steps) on 16 vCPUs (AMD EPYC), summing to 57 min.", "VASP, r²SCAN single point with band energies (24 atoms, 128 k-points, bands at 78 k-points, spin-polarised): 34 min on 32 vCPUs (AMD EPYC).", "Together these used 64 vCPU-hours."]}}], "notes_on_the_results": {"notes": ["By their coarse meshes of k-points, the list's energies can be several meV off.", "Spins are opposed in all of the Mn–Mn pairs at 4.29 Å and in 2/3 at 5.32 Å. The spins form alternating (102) layers, 3.1 Å apart.", "This is the lowest state found from six collinear starts. The list's distances and energies, per Mn, are from rougher runs with fewer k-points, on the structure relaxed from parallel spins. With the two compared states relaxed and with the full k-points, this state lies 91 meV per Mn below parallel spins. The list leaves out further states, from +1.5 up.", "By our own fit to the orders' energies, the couplings compete. So a non-collinear order, which this search leaves out, is likely to be lower.", "In its magnetic order, a distortion shifts atoms by up to 0.03 Å, which is averaged out in the structure that is given."]}}